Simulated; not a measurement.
{"formula": "MnCoCuGe2", "space_group": "Pmma", "property": "magnetocrystalline anisotropy and orbital moments", "method": {"name": "r²SCAN with spin–orbit coupling, in the projected form, by second variation, summed by tetrahedra", "program": "dft", "known_error": "On 20 ferromagnetic metals in our tests, given their measured structures and orders, it had the measured easy direction for 16 and the anisotropy constant within a factor of two for 10, but another order can reverse its sign. r²SCAN has no unique form for spins that can tilt. On 60 random magnets with small cells, in the DFT code but with smearing, older PAW data and coarser k-meshes, the spin–orbit part in its multicollinear form, which we trust less, differed from the projected form's by a median of 21%, and had the other sign for 6. In the projected form, second variation came within 10% of self-consistent runs for 56 of the 58 of those that had both."}, "notes": ["The anisotropy is for 0 K, and includes the dipolar energy. We haven't tested the orbital moments against measurements.", "An element's sites are numbered as they come in the structure.", "The remaining notes are on the crystal's structure and ground state.", "r²SCAN puts the magnetic metals Cr, Fe and Co too low in energy beside many of their compounds, so one that has been made can seem unstable, most of all where that element is among its competing phases.", "r²SCAN can give a metal moments that are too large, or that the real one lacks, and can choose the wrong order."], "structure": {"cell": {"a": 5.039, "b": 3.94, "c": 6.8}, "sites": [["Mn", "2e", 0.25, 0, 0.3371], ["Co", "2a", 0, 0, 0], ["Cu", "2d", 0, 0.5, 0.5], ["Ge", "2e", 0.25, 0, 0.7023], ["Ge", "2f", 0.25, 0.5, 0.1006]], "relaxed_in": "r²SCAN", "starting_structure": "a calculated one, made by putting other elements into a structure from the Materials Project or the Crystallography Open Database and relaxing it with the learned potential PET-OMat"}, "values": {"anisotropy_constant_MJ_per_m3": 0.54, "anisotropy_energy_meV_per_magnetic_atom": 0.23, "easy_axis": "b", "hard_axis": "c", "direction_is_clear_of_the_k_point_error": true, "orbital_moments_μB": {"spins along b": {"Mn": 0.02}, "spins along a": {"Mn": 0.013}}}, "ground_state": {"method": "r²SCAN", "program": "dft", "energy_above_hull_meV_per_atom": 60, "magnetic_order": "antiferromagnetic"}, "notes_on_the_results": {"notes": ["In the calculated order, spins are parallel out to 5.18 Å, and opposed in all of the Mn–Mn pairs at 5.23 Å and in none at 6.40 Å. The real crystal's pattern can be another.", "Spin–orbit coupling is added to the collinear state by second variation. In r²SCAN the spin moments within atomic spheres are Mn ±3.23, Ge1 ±0.08, Ge2 ±0.05 μB.", "The easiest direction is b. Spins along a cost 0.229 meV per magnetic atom more, and along c, the hardest, 0.368. The barrier between the first two is K = 0.54 MJ/m³, to within about 0.01 from the k-points and how they are summed.", "In meV per magnetic atom, the energy along a less that along b is made of +0.233 from spin–orbit coupling in second variation with smearing, −0.005 from removing the smearing and +0.001 from the dipolar fields between the atoms (without a sample's shape). Half the change in each element's spin–orbit energy is Mn +0.190, Co −0.050, Cu +0.063, Ge +0.032. That splits what two elements cause together equally between them, and would add up to the first part if second order were exact.", "Orbital moments are means over a site's atoms, projected on orthogonalised (Löwdin) atomic orbitals, in second variation, and positive where parallel to the atom's spin.", "The dipolar part is summed over the spin density of the run without spin–orbit coupling. It leaves out each atom's field on itself, taking an atom to be all the points that lie nearest to it. With touching spheres as the atoms, it would be +0.003 meV per magnetic atom, in place of +0.001.", "In its projected form, r²SCAN sees the spin density only along the direction that is being tested, so a tilt of the spins away from that direction has no exchange field.", "The finest k-mesh has 1,152 points. The directions' energies are summed on it by tetrahedra, which have no smearing but converge more slowly with the k-mesh. The density, the spin and orbital moments and the elements' shares have a Gaussian smearing of 0.1 eV. The PAW data and the cutoff, of 561 eV, are the defaults of the DFT code."]}, "run_times": {"this_property": ["r²SCAN single point (20 atoms, 144 k-points, spin-polarised): 65 s on 8 vCPUs (Intel Xeon).", "NumPy and SciPy, dipolar sum over the spin density: 11 s on 8 vCPUs (Intel Xeon).", "r²SCAN single point with force-theorem magnetic anisotropy, continued from the converged state (20 atoms, 144 k-points, 1,152-point k-mesh for the non-self-consistent bands, spin-polarised): 11 min on 8 vCPUs (Intel Xeon).", "Together these used 96 vCPU-minutes."]}}